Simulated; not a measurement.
{"formula": "Ba2Sr2PdAu2", "space_group": "C2/m", "property": "Bader charges", "method": {"name": "r²SCAN, with Bader's analysis of the density", "program": "our DFT code", "known_error": "In our tests on over 100 crystals, our DFT code's and VASP's mean charges of an element differed by 0.01 e in the median, and by about 0.3 e at most, in perchlorates, where our DFT code's match a calculation with all the electrons."}, "notes": ["A Bader charge is not an oxidation state: in a salt it's usually smaller, and in an alloy it also counts how the atoms share the space.", "Our own script averages the atoms' charges, and gives any maximum of the density on a bond between two like atoms of a non-metal or metalloid to those atoms.", "Electrons between the atoms, as in an electride, count as an atom's unless the density has a maximum there.", "The values leave out spin–orbit coupling."], "values": {"mean_charges_e": {"Ba": 1.15, "Sr": 1.19, "Pd": -1.63, "Au": -1.52}, "mean_basin_volumes_Å3": {"Ba": 32.1, "Sr": 28.5, "Pd": 43.1, "Au": 45.5}}, "structure": {"cell": {"a": 15.399, "b": 4.363, "c": 8.557, "beta": 117.38}, "sites": [["Ba", "4i", 0.4639, 0, 0.23], ["Sr", "4i", 0.2147, 0, 0.2791], ["Pd", "2a", 0, 0, 0], ["Au", "4i", 0.1133, 0, 0.5424]], "relaxed_in": "r²SCAN", "starting_structure": "a calculated one from the Alexandria database"}, "ground_state": {"method": "r²SCAN", "program": "our DFT code", "energy_above_hull_meV_per_atom": 58, "magnetic_order": "none"}, "run_times": {"this_property": ["Our DFT code, r²SCAN single point with Bader charges (7 atoms, 384 k-points): 15 s on 16 vCPUs (AMD EPYC)."]}}